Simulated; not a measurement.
{"formula": "Sc2NiCu3", "space_group": "R-3m", "property": "electric field gradients and quadrupole couplings", "method": {"name": "r²SCAN", "program": "our DFT code", "known_error": "In our tests on 74 crystals, 83 quadrupole couplings of various elements lay typically 10% from the measured ones, and within 25% four times in five, though small ones can be far off."}, "notes": ["The gradients are for atoms at rest. Vzz is the tensor's principal value of largest size. A coupling is the size of eQVzz/h, for the isotope's tabulated quadrupole moment Q (Stone, IAEA, INDC(NDS)-0833, 2021).", "The gradient at Ni is less sure than the known error says. In our repeats of gradients over 0.3 × 10²¹ V/m² that passed our other checks, our DFT code's and VASP's sizes differed by over a quarter at 17 of 48 sites of Ni and 12 of 44 of Ir, against 4% of all others."], "caution": "Some of these results are doubtful; see the notes after them.", "structure": {"cell": {"a": 4.952, "c": 12.195}, "sites": [["Sc", "6c", 0, 0, 0.3734], ["Ni", "3a", 0, 0, 0], ["Cu", "9d", 0.5, 0, 0.5]], "relaxed_in": "r²SCAN", "starting_structure": "a calculated one from the Alexandria database"}, "values": {"sites": {"Sc": {"Vzz_1e21_V_per_m2": 0.7, "asymmetry": 0.0, "isotope": "45Sc", "quadrupole_coupling_size_MHz": 3.71, "highest_NQR_line_MHz": 0.796}, "Ni": {"Vzz_1e21_V_per_m2": -1.66, "asymmetry": 0.0, "isotope": "61Ni", "quadrupole_coupling_size_MHz": 6.52, "highest_NQR_line_MHz": 3.26}, "Cu": {"Vzz_1e21_V_per_m2": -3.59, "asymmetry": 0.02, "Vzz_axis": "at 40° to its shortest bond (to Cu)", "isotope": "63Cu", "quadrupole_coupling_size_MHz": 19.1, "highest_NQR_line_MHz": 9.56}}}, "ground_state": {"method": "r²SCAN", "program": "our DFT code", "energy_above_hull_meV_per_atom": 28, "magnetic_order": "none"}, "notes_on_the_results": {"notes": ["Among the atoms of Cu, Vzz lies along 3 different directions.", "By Löwdin's projections, Cu's d orbitals hold 9.70 electrons, and dxy + dx²−y² − (dxz + dyz)/2 − dz² is −0.01, with z along the axis of Vzz. These counts move charge from anions to cations, so they compare only between sites with like neighbours, and to about 0.03 electron. A positive imbalance makes Vzz more positive, but uneven p orbitals, which aren't counted, often outweigh it.", "At Sc and Ni, a coarser mesh of k-points may change the gradient by up to a quarter, or by 0.04 × 10²¹ V/m² where it is small."]}, "run_times": {"this_property": ["Our DFT code, r²SCAN single point with electric field gradients (6 atoms, 17×17×17 k-mesh): 13 s on 16 vCPUs (AMD EPYC).", "Our DFT code, r²SCAN single point with electric field gradients (6 atoms, 13×13×13 k-mesh): 27 s on 4 vCPUs (AMD EPYC).", "Our DFT code, r²SCAN single point (6 atoms, 1,024 k-points): 17 s on 4 vCPUs (AMD EPYC).", "Together these used 6.4 vCPU-minutes."]}}